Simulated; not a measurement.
{"formula": "Ru4AlGe3", "space_group": "P4/mmm", "property": "Mössbauer parameters", "of": {"nucleus": "99Ru"}, "method": {"name": "r²SCAN", "program": "dft", "known_error": "In our tests its isomer shifts missed 11 measured ones by 0.06 mm/s on average, of a range of 1.9."}, "notes": ["The parameters are for atoms at rest. Velocities are for the γ ray of 89.4 keV. The coupling is eQVzz, for the excited level's tabulated quadrupole moment Q of +231 mb (Stone, IAEA, INDC(NDS)-0833, 2021). A site's number counts its element's sites in the structure's order.", "The isomer shift is against Ru metal, from the density at the nucleus by a straight line that is fitted to the measured shifts of 11 sites. Four of those are complex ions, which we calculated in salts of our own choice. We haven't compared this nucleus's calculated couplings with measured ones."], "structure": {"cell": {"a": 3.001, "c": 11.982}, "sites": [["Ru", "2g", 0, 0, 0.1278], ["Ru", "2g", 0, 0, 0.3752], ["Al", "1c", 0.5, 0.5, 0], ["Ge", "1d", 0.5, 0.5, 0.5], ["Ge", "2h", 0.5, 0.5, 0.2447]], "relaxed_in": "r²SCAN", "starting_structure": "a calculated one from the Alexandria database"}, "values": {"sites": {"Ru1": {"isomer_shift_mm_per_s": -0.53, "quadrupole_coupling_mm_per_s": 0.01, "Vzz_1e21_V_per_m2": 0.173, "asymmetry": 0, "Vzz_axis": "along c"}, "Ru2": {"isomer_shift_mm_per_s": -0.64, "quadrupole_coupling_mm_per_s": -0.07, "Vzz_1e21_V_per_m2": -0.88, "asymmetry": 0, "Vzz_axis": "along c"}}, "mean_isomer_shift_mm_per_s": -0.59}, "ground_state": {"method": "r²SCAN", "program": "dft", "energy_above_hull_meV_per_atom": 20, "magnetic_order": "none"}, "notes_on_the_results": {"notes": ["By Löwdin's projections, Ru1's d orbitals hold 7.61 electrons, and dxy + dx²−y² − (dxz + dyz)/2 − dz² is −0.02, with z along the axis of Vzz; Ru2's d orbitals hold 7.54 electrons, and dxy + dx²−y² − (dxz + dyz)/2 − dz² is 0.00, with z along the axis of Vzz. These counts move charge from anions to cations, so they compare only between sites with like neighbours, and to about 0.03 electron. A positive imbalance makes Vzz more positive, but uneven p orbitals, which aren't counted, often outweigh it."]}, "run_times": {"this_property": ["r²SCAN single point with electric field gradients (8 atoms, 3,610 k-points): 12 s on 16 vCPUs (AMD EPYC).", "r²SCAN single point with electric field gradients (8 atoms, 1,734 k-points): 20 s on 4 vCPUs (AMD EPYC).", "r²SCAN single point (8 atoms, 864 k-points): 19 s on 4 vCPUs (AMD EPYC).", "Together these used 5.8 vCPU-minutes."]}}